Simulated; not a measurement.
{"formula": "ScPdZn4", "space_group": "F-43m", "property": "magnetic ground state among collinear orders", "method": {"name": "r²SCAN", "program": "dft", "known_error": "On metals with no moment on V to Ni or in an f shell in our tests, it told rightly whether a magnet has a net moment or is an antiferromagnet in 4 of 7, gave moments to 7 of 18 that have no magnetic order, and made weak magnets' moments several times too large. Its competing phases and elements may have used any of our builds. Put on one zero, their energies agreed within 0.13 meV per atom in nine of ten, but about one magnetic run in fifty ended in another state."}, "notes": ["The moments are spins alone, and a site's is that within a sphere whose radius is about 0.4 of its atom's shortest bond.", "The polarisation is averaged over about 0.1 eV."], "caution": "Some of these results are doubtful; see the notes after them.", "structure": {"cell": {"a": 7.109}, "sites": [["Sc", "4a", 0, 0, 0], ["Pd", "4c", 0.25, 0.25, 0.25], ["Zn", "16e", 0.6246, 0.6246, 0.6246]], "relaxed_in": "r²SCAN", "starting_structure": "a calculated one from the Alexandria database"}, "values": {"magnetic_order": "ferromagnetic", "kind_of_order_is_decided_in_this_method": false, "net_moment_μB_per_formula_unit": 0.44, "magnetisation_T": 0.057, "site_moments_μB": {"Sc": 0.13, "Pd": 0.09}, "spin_polarisation_at_fermi_level_percent": 21, "list_of_orders": [{"order": "parallel spins", "energy_meV_per_magnetic_atom": 0}, {"order": "no moments", "energy_meV_per_magnetic_atom": 2.1}]}, "ground_state": {"method": "r²SCAN", "program": "dft", "energy_above_hull_meV_per_atom": 28}, "notes_on_the_results": {"notes": ["By their coarse meshes of k-points, the list's energies can be several meV off.", "The magnetic order is undecided, since the lowest states are too close to rank with confidence. One of them has no moments, and the values are for another. DFT often gives a metal weak moments that the real one lacks, so this one's may not be real.", "This is the lowest state found from four collinear starts. The list's distances and energies, per Sc or Pd atom, are from rougher runs with fewer k-points, on the structure relaxed from parallel spins. With the full k-points, and relaxed only where that promised a gain, the best other state lies 1.0 meV per Sc or Pd atom higher."]}}